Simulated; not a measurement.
{"material": "amorphous SiO₂/largely crystalline HfO₂ with an oxide layer of 50% Sr and 50% V", "family": "dipole layers between amorphous silica and largely crystalline hafnia", "design": {"dopant": "V", "codopant": "Sr", "share": 50}, "added_cations_1e14_per_cm2": {"Sr": 3.63, "V": 3.63}, "method": "Learned potentials made this structure. NEP89 quenched the two films, and PET-MAD relaxed them, and then, with every mass set to 25 u, melted the middle of the stack at 5000 K, held it at 3200 K for 4.5 ps, cooled it to 1400 K in 9 ps and then to 100 K, and relaxed it. r²SCAN at 500 eV (PAW, Γ point, dipole correction) then relaxed it for up to 12 steps, towards 0.12 eV/Å. Atoms tagged 0 stayed where the potentials put them, and those tagged 2 moved as one body. The undoped stacks' and crystalline oxides' values were calculated beforehand in the DFT code, with the same PAW files. A threshold shift is the vacuum step of a blank, which is the same stack with a layer of HfO₂, less this stack's.", "check_against_measurements": "This method missed its check: for six elements, differences between mean shifts were 0.32 V off, where 0.25 was allowed and predicting no change gives 0.44. That supports a large change's direction, and not its size. The other quantities are unchecked. Measured with Sr alone, in other stacks: the most negative of five caps of unknown dose (Kirsch et al., Applied Physics Letters, 2008), whose shifts were 0.25 to 0.6 V in size (Sivasubramani et al., VLSI Symposium 2007). No measured shift was compared for V.", "limits": "There is no silicon channel, gate metal or fixed charge, and the layer was put at the interface by hand. The potentials have no explicit long-range electrostatics. PET-MAD's energies favour large dipoles more than r²SCAN's do, so it probably exaggerates differences between layers. The slab's free faces can set its gap. The melt's height is fixed by an assumed volume for each oxide, which the added thickness mostly repeats.", "note": "This is one small glass. Its step scatters from glass to glass by 0.6 to 1.2 V, depending on the layer, so only the mean of many is a prediction. A state's shares are as the DFT code divides it among the atoms, and another division would give other shares.", "zero_of_the_shifts": "The blank only adds HfO₂ to HfO₂, which should shift nothing, yet its vacuum step lies 0.26 ± 0.05 V from that of the stack with no layer, for an unknown cause. So the zero of these shifts is unsure by about that much, and those from the blank were mostly more negative than the measured ones.", "threshold_shift_of_all_cells_V": {"mean": -0.648, "standard_error": 0.08, "cells": 126, "mean_from_the_stack_with_no_layer": -0.387}, "r2SCAN": {"vacuum_step_hafnia_less_silica_eV": 0.68, "slab_gap_eV": 2.423, "highest_filled_state_shares": {"O": 0.95, "Si": 0.0, "Hf": 0.05, "V": 0.0, "Sr": 0.0}, "lowest_empty_state_shares": {"O": 0.27, "Si": 0.0, "Hf": 0.04, "V": 0.69, "Sr": 0.0}, "threshold_shift_V": -1.134, "largest_force_left_eV_per_angstrom": 0.073, "dopants": {"Sr": {"effective_coordination_number": 5.51, "oxygen_bond_angstrom": 2.582, "share_of_its_oxygens_on_Si": 0.17, "share_of_its_oxygens_on_Hf": 0.61}, "V": {"effective_coordination_number": 3.82, "oxygen_bond_angstrom": 1.712, "share_of_its_oxygens_on_Si": 0.06, "share_of_its_oxygens_on_Hf": 0.65}}, "Si_O_Si_bridges": 46, "oxygens_on_one_Si": 4, "O_O_bonds": 0}, "structure_from_the_learned_potentials": {"cell_angstrom": [10.5, 10.5, 30.0], "elements": "O O Si Si Si O O O Si O O Si O O Si O Si O Si Si O O O O O Si O Si O O O O Si O Si Si O O Si O O O O Si O O O O O O Si O O Si O O O O O O Si O Si O Si Si O O O Si Si O O O O O O O Hf O O Hf O Hf O Hf Hf O Hf O Hf Hf O O Hf O O O Hf O O O O O O Hf O O Hf O O Hf O O Hf O Hf O Hf O Hf Hf Hf O Hf O Hf O O O Hf O O O O O O O O O Hf O O Hf O V O O V Sr O Sr O Sr Sr O O O O O O V V O O O", "tags": "1110001110011001101110100001111000000010001001111010111100111110101110002211112111212211122112112221222112211121111121111221221112121211221111121111111111111111111111", "positions_angstrom": [[4.409, 9.251, 10.922], [9.547, 0.574, 10.91], [0.842, 6.261, 11.182], [5.177, 0.056, 7.034], [10.236, 8.836, 7.42], [8.065, 0.122, 8.733], [10.017, 1.992, 15.093], [3.903, 1.204, 10.2], [6.137, 0.815, 12.801], [1.141, 4.42, 7.813], [4.697, 5.555, 5.853], [1.656, 3.356, 11.576], [4.207, 1.773, 17.629], [2.021, 5.082, 5.449], [1.091, 3.98, 6.247], [1.979, 6.89, 12.084], [4.427, 8.87, 12.528], [6.965, 6.523, 6.997], [9.012, 9.958, 9.867], [4.84, 4.84, 9.626], [1.125, 6.342, 9.6], [5.476, 10.496, 8.597], [8.154, 6.692, 9.418], [4.266, 1.364, 6.635], [8.49, 2.088, 7.004], [3.159, 6.142, 5.979], [2.283, 10.496, 5.663], [5.074, 0.082, 10.177], [0.75, 4.7, 11.676], [1.57, 0.309, 10.828], [5.32, 6.156, 10.442], [9.384, 10.019, 6.624], [2.674, 8.983, 6.177], [4.204, 9.258, 6.754], [2.622, 1.268, 6.647], [8.585, 3.684, 6.66], [8.774, 4.814, 7.841], [2.877, 6.382, 7.566], [2.356, 1.27, 9.782], [6.706, 0.15, 6.428], [2.934, 7.616, 5.295], [1.292, 8.655, 7.008], [1.085, 6.887, 14.667], [8.154, 0.487, 7.155], [1.854, 2.555, 6.068], [8.247, 8.844, 10.792], [3.232, 4.845, 9.55], [5.319, 2.246, 12.884], [5.211, 3.535, 10.509], [9.471, 7.399, 7.227], [4.772, 3.49, 12.059], [7.084, 4.106, 6.07], [9.094, 10.054, 16.352], [0.362, 0.757, 11.846], [6.286, 0.576, 11.158], [7.486, 6.426, 11.926], [10.009, 3.853, 5.814], [5.543, 4.683, 8.217], [5.324, 7.521, 12.725], [9.908, 6.909, 11.486], [8.443, 7.241, 10.894], [3.13, 3.552, 12.276], [2.373, 7.05, 13.677], [2.164, 1.002, 8.207], [5.874, 6.225, 11.971], [2.068, 5.464, 8.63], [1.32, 9.738, 15.464], [1.821, 2.776, 10.08], [7.068, 4.487, 17.946], [8.352, 6.4, 7.859], [6.032, 5.204, 6.743], [10.206, 9.215, 9.0], [9.339, 3.267, 23.06], [1.833, 10.128, 22.442], [1.997, 10.236, 19.091], [7.555, 8.452, 18.044], [10.083, 7.764, 16.966], [0.058, 8.482, 20.458], [3.275, 8.528, 22.89], [4.448, 9.5, 17.073], [9.857, 10.451, 18.917], [7.866, 10.365, 18.945], [9.917, 8.611, 24.705], [5.703, 3.606, 21.69], [1.863, 1.533, 24.366], [3.044, 1.491, 22.704], [1.22, 6.399, 16.718], [4.907, 5.512, 21.885], [3.223, 5.196, 18.963], [4.093, 3.31, 22.856], [8.65, 1.348, 22.856], [0.504, 10.413, 20.72], [2.815, 8.087, 20.866], [6.774, 4.684, 23.601], [5.867, 10.438, 21.761], [4.942, 9.768, 19.902], [9.73, 6.961, 22.819], [7.176, 7.674, 24.631], [5.901, 6.548, 23.68], [2.15, 8.16, 17.427], [9.844, 10.102, 22.565], [1.468, 3.483, 22.567], [1.944, 8.579, 24.52], [6.8, 1.958, 22.316], [0.31, 0.039, 13.265], [0.59, 6.854, 24.28], [1.687, 6.743, 22.581], [2.303, 5.0, 20.833], [0.738, 9.663, 17.431], [1.934, 3.193, 18.835], [1.856, 4.958, 24.589], [3.519, 1.941, 19.471], [9.95, 3.619, 19.069], [2.938, 5.293, 16.974], [8.127, 1.362, 15.576], [3.139, 8.544, 13.483], [8.683, 5.171, 22.821], [9.904, 1.691, 21.091], [0.732, 3.413, 20.645], [3.442, 6.029, 14.256], [0.813, 6.722, 20.743], [2.987, 5.104, 22.881], [0.475, 3.316, 24.261], [5.068, 1.173, 15.272], [8.346, 8.471, 23.226], [9.859, 1.351, 24.548], [3.479, 8.737, 19.063], [10.141, 5.098, 21.197], [7.114, 1.584, 19.602], [7.343, 10.264, 23.224], [0.185, 2.857, 17.319], [9.88, 5.142, 24.601], [1.277, 6.124, 18.842], [5.36, 8.319, 22.443], [7.465, 6.834, 22.242], [4.505, 3.708, 19.714], [3.905, 6.694, 23.942], [4.271, 10.452, 23.128], [8.35, 5.8, 15.82], [2.005, 1.642, 20.89], [7.986, 3.286, 19.207], [4.612, 1.571, 21.127], [7.482, 9.53, 20.688], [0.651, 10.201, 24.154], [5.463, 4.828, 12.709], [0.962, 0.778, 14.847], [4.324, 6.862, 18.836], [2.273, 1.681, 14.532], [8.442, 8.424, 16.559], [3.761, 3.739, 15.197], [1.072, 1.142, 16.908], [4.829, 7.459, 15.724], [7.452, 0.877, 13.712], [9.73, 4.533, 14.164], [6.314, 7.211, 20.248], [7.47, 4.316, 20.853], [6.829, 0.521, 17.105], [7.354, 8.174, 15.368], [5.666, 5.206, 15.774], [5.189, 10.077, 13.265], [7.582, 3.313, 15.189], [7.186, 4.687, 16.212], [5.095, 0.561, 16.768], [8.756, 2.259, 17.392], [0.623, 2.331, 12.286], [0.418, 4.512, 16.26]]}, "structure_after_r2SCAN": {"cell_angstrom": [10.5, 10.5, 30.0], "elements": "O O Si Si Si O O O Si O O Si O O Si O Si O Si Si O O O O O Si O Si O O O O Si O Si Si O O Si O O O O Si O O O O O O Si O O Si O O O O O O Si O Si O Si Si O O O Si Si O O O O O O O Hf O O Hf O Hf O Hf Hf O Hf O Hf Hf O O Hf O O O Hf O O O O O O Hf O O Hf O O Hf O O Hf O Hf O Hf O Hf Hf Hf O Hf O Hf O O O Hf O O O O O O O O O Hf O O Hf O V O O V Sr O Sr O Sr Sr O O O O O O V V O O O", "tags": "1110001110011001101110100001111000000010001001111010111100111110101110002211112111212211122112112221222112211121111121111221221112121211221111121111111111111111111111", "positions_angstrom": [[4.432, 9.327, 10.921], [9.544, 0.588, 10.891], [0.844, 6.37, 11.15], [5.177, 0.056, 7.034], [10.236, 8.836, 7.42], [8.065, 0.122, 8.733], [9.944, 2.236, 14.931], [3.919, 1.26, 10.166], [6.212, 0.879, 12.748], [1.141, 4.42, 7.813], [4.697, 5.555, 5.853], [1.674, 3.42, 11.533], [4.159, 2.107, 17.545], [2.021, 5.082, 5.449], [1.091, 3.98, 6.247], [1.862, 7.2, 12.024], [4.488, 8.961, 12.525], [6.965, 6.523, 6.997], [9.012, 9.961, 9.869], [4.844, 4.865, 9.628], [1.121, 6.375, 9.563], [5.476, 10.496, 8.597], [8.112, 6.704, 9.404], [4.266, 1.364, 6.635], [8.49, 2.088, 7.004], [3.159, 6.142, 5.979], [2.283, 10.496, 5.663], [5.092, 0.14, 10.171], [0.89, 4.827, 11.684], [1.574, 0.391, 10.838], [5.298, 6.193, 10.43], [9.384, 10.019, 6.624], [2.674, 8.983, 6.177], [4.204, 9.258, 6.754], [2.622, 1.268, 6.647], [8.585, 3.684, 6.66], [8.774, 4.814, 7.841], [2.877, 6.382, 7.566], [2.366, 1.321, 9.778], [6.706, 0.15, 6.428], [2.934, 7.616, 5.295], [1.292, 8.655, 7.008], [1.105, 7.293, 14.676], [8.154, 0.487, 7.155], [1.854, 2.555, 6.068], [8.236, 8.85, 10.781], [3.234, 4.867, 9.549], [5.34, 2.259, 12.816], [5.227, 3.564, 10.496], [9.471, 7.399, 7.227], [4.771, 3.508, 12.042], [7.084, 4.106, 6.07], [9.079, 10.366, 16.28], [0.345, 0.847, 11.833], [6.334, 0.634, 11.101], [7.441, 6.437, 11.915], [10.009, 3.853, 5.814], [5.543, 4.683, 8.217], [5.304, 7.572, 12.697], [9.853, 6.865, 11.443], [8.394, 7.245, 10.887], [3.136, 3.538, 12.242], [2.32, 7.294, 13.609], [2.164, 1.002, 8.207], [5.826, 6.258, 11.975], [2.068, 5.464, 8.63], [1.364, 10.072, 15.51], [1.835, 2.834, 10.033], [6.933, 4.87, 17.714], [8.352, 6.4, 7.859], [6.032, 5.204, 6.743], [10.206, 9.215, 9.0], [9.267, 3.675, 22.991], [1.761, 10.536, 22.372], [1.966, 10.653, 19.026], [7.516, 8.827, 18.053], [9.991, 8.058, 16.959], [0.037, 8.882, 20.333], [3.204, 8.936, 22.82], [4.393, 9.792, 17.043], [9.762, 10.872, 18.878], [7.772, 10.735, 18.932], [9.846, 9.02, 24.635], [5.627, 4.006, 21.608], [1.792, 1.941, 24.297], [2.973, 1.9, 22.634], [1.134, 6.735, 16.686], [4.836, 5.919, 21.804], [3.159, 5.586, 18.918], [4.021, 3.718, 22.786], [8.578, 1.757, 22.786], [0.436, 10.826, 20.674], [2.77, 8.497, 20.803], [6.702, 5.092, 23.531], [5.792, 10.832, 21.717], [4.934, 10.168, 19.8], [9.658, 7.37, 22.75], [7.104, 8.083, 24.562], [5.829, 6.956, 23.61], [2.054, 8.493, 17.448], [9.772, 10.511, 22.495], [1.396, 3.892, 22.497], [1.873, 8.988, 24.45], [6.737, 2.366, 22.214], [0.323, 0.194, 13.274], [0.518, 7.262, 24.21], [1.615, 7.151, 22.512], [2.229, 5.413, 20.766], [0.664, 10.014, 17.433], [1.836, 3.557, 18.746], [1.784, 5.367, 24.52], [3.436, 2.294, 19.39], [9.824, 3.99, 19.02], [2.942, 5.746, 16.901], [8.084, 1.633, 15.505], [3.182, 8.724, 13.463], [8.611, 5.579, 22.752], [9.853, 2.096, 21.044], [0.634, 3.808, 20.583], [3.304, 6.145, 14.075], [0.736, 7.105, 20.676], [2.915, 5.512, 22.811], [0.404, 3.724, 24.191], [4.937, 1.35, 15.183], [8.274, 8.879, 23.157], [9.788, 1.759, 24.479], [3.436, 9.131, 19.017], [10.049, 5.502, 21.121], [7.047, 1.995, 19.475], [7.271, 10.673, 23.155], [0.14, 3.244, 17.308], [9.808, 5.55, 24.532], [1.173, 6.421, 18.774], [5.288, 8.727, 22.373], [7.396, 7.24, 22.175], [4.398, 4.08, 19.617], [3.834, 7.103, 23.872], [4.199, 10.86, 23.058], [8.381, 5.908, 15.522], [1.93, 2.052, 20.821], [7.848, 3.71, 19.027], [4.526, 1.952, 21.05], [7.443, 9.927, 20.676], [0.58, 10.609, 24.085], [5.406, 4.864, 12.696], [0.92, 1.068, 14.83], [4.267, 7.243, 18.783], [2.19, 2.019, 14.488], [8.388, 8.762, 16.561], [3.672, 4.033, 15.199], [0.921, 1.486, 16.85], [4.62, 7.655, 15.815], [7.524, 1.016, 13.636], [9.735, 4.577, 14.026], [6.278, 7.549, 20.176], [7.32, 4.754, 20.661], [6.776, 0.839, 17.018], [7.308, 8.369, 15.418], [5.659, 5.543, 15.468], [5.331, 10.114, 13.25], [7.397, 3.488, 14.995], [7.124, 4.932, 15.965], [5.026, 0.851, 16.709], [8.684, 2.728, 17.214], [0.542, 2.455, 12.171], [0.462, 4.799, 16.151]]}, "run_times": ["melt and quench of 2 cells with the learned potential PET-MAD, 64 runs (166 atoms): 2,007 to 5,670 s each on 4 vCPUs (AMD EPYC, Intel Xeon).", "r²SCAN relaxation, 128 runs (166 atoms): 115 to 1,144 s each on 16 vCPUs (AMD EPYC, Intel Xeon).", "HSE06 single point, 4 runs (166 atoms): 723 to 1,045 s each on 16 vCPUs (AMD EPYC, Intel Xeon)."]}